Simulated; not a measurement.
{"formula": "AuClF", "space_group": "P-1", "property": "band gap", "method": {"name": "HSE06, without phonons or spin–orbit coupling, but for the values that name the coupling", "program": "dft", "known_error": "In our one test on a compound with trivalent Cu, Ag or Au, the mixed-valent AgO, HSE06's gap was a few tenths of an eV narrower than the measured one, though it often overstates other metals' gaps between d levels."}, "notes": ["The change that spin–orbit coupling makes to the gap is from HSE06 made self-consistent with it.", "Coordinates of k are in the reciprocal axes of the conventional cell."], "caution": "The crystal's structure or ground state is in some doubt; see the notes after the results.", "values": {"band_gap_eV": 2.08, "gap_type": "indirect", "valence_top_at": "zone-boundary point k = (0, 0.5, 0.5)", "conduction_bottom_at": "zone-boundary point k = (0.5, 0.5, 0.5)", "least_direct_gap_eV": 2.39, "least_direct_gap_at": "zone-boundary point k = (0, 0, 0.5)", "band_gap_with_spin_orbit_eV": 2.12, "least_direct_gap_with_spin_orbit_eV": 2.38}, "structure": {"cell": {"a": 4.647, "b": 4.94, "c": 5.681, "alpha": 59.22, "beta": 86.91, "gamma": 85.01}, "sites": [["Au", "2i", 0.0837, 0.0753, 0.256], ["Cl", "2i", 0.2302, 0.2293, 0.7833], ["F", "2i", 0.3619, 0.3412, 0.2662]], "relaxed_in": "r²SCAN+rVV10", "starting_structure": "a calculated one from the Alexandria database"}, "ground_state": {"method": "r²SCAN+rVV10", "program": "dft", "energy_above_hull_meV_per_atom": 40, "band_gap_eV": 1.35, "band_gap_with_spin_orbit_eV": 1.34, "magnetic_order": "none"}, "notes_on_the_results": {"notes": ["In hindsight, the test on AgO probably shows no error of HSE06's.", "The remaining notes are on the crystal's structure and ground state.", "The crystal lies 40 meV per atom above another structure of this formula, one from our own calculations in space group P-1 too but with its atoms arranged differently."]}, "run_times": {"this_property": ["HSE06 single point with band energies, 2 runs (6 atoms): 14 s (36 k-points, bands at 3 k-points) and 27 s (160 k-points, bands at 9 k-points) on 16 vCPUs (Intel Xeon).", "HSE06+SOC single point with band energies (6 atoms, 36 k-points, bands at 3 k-points): 48 s on 16 vCPUs (Intel Xeon).", "Together these used 24 vCPU-minutes."]}}